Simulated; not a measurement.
{"formula": "Mg2Cd3Se5", "space_group": "I-4m2", "property": "point defect", "of": {"defect": "interstitial H"}, "method": {"name": "DD-RSH-CAM supercell at one k-point, with the atoms held where r²SCAN+rVV10 left them after a search in PBEsol, and corrected for its size", "program": "VASP 6.6.1, with our DFT code for the band gap and the permittivities, and pydefect 0.10.1 for the correction", "known_error": "Hydrogen's levels were 0.13 eV from measured ones on average in eight semiconductors."}, "notes": ["Charges from +1 to −1 were calculated, in a supercell of 50 atoms whose images lie 9.6 Å apart. There, at one mean-value k-point, away from Γ, VASP relaxed eleven defect structures with PBEsol, and then, with r²SCAN+rVV10, the best at each charge that the defect held. A relaxation stops, often at its first step in the second functional, once it is predicted to gain under 4 meV more in the first or 8 meV in the second, and that gain is counted. One that runs out of steps may have up to 50 meV left. The size correction (after Kumagai and Oba) uses a static permittivity of 8.2 to 8.4 by axis.", "VASP then ran DD-RSH-CAM on four of the defect's structures and on the perfect cell, with the atoms held. Those are the states that were stable in r²SCAN or might become so, and the hybrid hasn't tested any other charge. The valence-band top is the perfect cell's highest level, moved by r²SCAN's step from its k-point to the true top, and the gap of 2.9 eV is DD-RSH-CAM's by our DFT code. DD-RSH-CAM's share of exact exchange falls from 100% at short range to 18% at long range, which is the inverse of the crystal's electronic permittivity, and is half way between at 0.4 Å.", "Only its likeliest places were calculated, so a lower one may have been missed. Only the nearest neighbours are listed, so longer bonds may be left out.", "The remaining notes are on the crystal's structure and ground state.", "The gap in r²SCAN+rVV10 is typically 20 to 30% too narrow, by our tests."], "structure": {"cell": {"a": 4.272, "c": 30.034}, "sites": [["Mg", "4e", 0, 0, 0.4008], ["Cd", "2a", 0, 0, 0], ["Cd", "4e", 0, 0, 0.1984], ["Se", "2c", 0, 0.5, 0.25], ["Se", "4f", 0, 0.5, 0.0518], ["Se", "4f", 0, 0.5, 0.6466]], "relaxed_in": "r²SCAN+rVV10", "starting_structure": "a calculated one, made by putting other elements into a structure from the Materials Project or the Crystallography Open Database and relaxing it with the learned potential PET-OMat"}, "values": {"host_band_gap_eV": 2.92, "stable_charges": [1, -1], "transition_levels": [{"charges": "+1/-1", "above_valence_band_eV": 2.26, "below_conduction_band_eV": 0.66}]}, "ground_state": {"method": "r²SCAN+rVV10", "program": "our DFT code", "energy_above_hull_meV_per_atom": 12, "magnetic_order": "none"}, "notes_on_the_results": {"notes": ["As the Fermi level rises through the gap, the defect's charge goes from +1 to −1. (+1/−1) lies 2.26 eV above the valence-band top and 0.66 eV below the conduction-band bottom. It takes more than one electron at once (negative U), and there the charge 0 lies 0.63 eV higher by a hydrogen-like estimate.", "Counting from the valence-band top, the study from r²SCAN+rVV10's energies, in HSE06's gap of 2.3 eV, has (+1/−1) at 1.66 eV. That puts (+1/−1) 0.60 eV below HSE06's conduction-band bottom.", "At a charge of +1, it has 1 Se at 1.49 Å, and one Cd atom has moved 0.7 Å away from it. At a charge of −1, it has 2 Mg at 2.06 Å and 1 Cd at 2.10 Å."]}, "run_times": {"this_property": ["Our DFT code, r²SCAN DFPT permittivity and Born charges with their ground state (10 atoms, 81 k-points, further k-points of its own for the field's response): 44 s on 16 vCPUs (AMD EPYC).", "Our DFT code, RPA@r²SCAN dielectric matrix at one q-point with its ground state (10 atoms, 9 k-points, 1,143 empty bands, 150 eV screening cutoff): 61 s on 16 vCPUs (AMD EPYC).", "Our DFT code, DD-RSH-CAM single point (10 atoms, 49 k-points): 64 s on 16 vCPUs (AMD EPYC).", "Our DFT code, r²SCAN single point, 2 runs (10 atoms): 13 s (49 k-points) and 19 s (144 k-points) on 4 vCPUs (AMD EPYC).", "Our DFT code, r²SCAN single point with band energies, 2 runs (10 atoms, 49 k-points): 12 s (bands at 3 k-points) and 20 s (bands at 33 k-points) on 4 vCPUs (AMD EPYC).", "Our DFT code, HSE06 single point (10 atoms, 49 k-points): 53 s on 16 vCPUs (AMD EPYC).", "Our DFT code, r²SCAN single point with band energies (10 atoms, 81 k-points, bands at 4 k-points): 10 s on 4 vCPUs (Intel Xeon 6975P-C).", "Our DFT code, r²SCAN DFPT Γ-point phonons, permittivity and Born charges with their ground state (10 atoms, 81 k-points, further k-points of its own for the field's response): 3.2 min on 4 vCPUs (Intel Xeon 6975P-C).", "pydefect, finite-size charge corrections, 17 runs: 2 to 4 s each on 4 vCPUs (AMD EPYC), summing to 44 s.", "Its runs, timed or not, include those on the perfect crystal, and the semilocal search for the defect's structures."]}}